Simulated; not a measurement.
{"formula": "ScHf4Rh5", "space_group": "P4/mmm", "property": "relaxed structure and formation energy", "method": {"name": "r²SCAN", "program": "dft", "known_error": "On alloys and other crystals with few anions or none in our tests, it missed measured formation enthalpies by 0.05 eV per atom and volumes by 1.5% on average. Its competing phases and elements may have used any of our builds. Put on one zero, their energies agreed within 0.13 meV per atom in nine of ten, but about one magnetic run in fifty ended in another state."}, "notes": ["A learned potential took the relaxation's first steps, and DFT finished it. No distortion of lower symmetry was looked for, except any that an order of spins or orbitals brings, so the crystal may be unstable against one.", "The values with spin–orbit coupling rest on a further run, with no atom moved. All the others leave it out.", "The hull is built from a list of measured and predicted phases of these elements, in the same method. Most of those were relaxed by a learned potential and then loosely by DFT, which in a few left the potential's cell as it was.", "In our tests the cohesive energies of 22 transition metals missed by 0.4 eV per atom on average, and a compound carries its elements' errors in proportion.", "The states at the Fermi level are averaged over about 0.1 eV.", "A label such as Hf1 counts that element's sites, in the structure's order.", "The formation energy is relative to hcp Sc (ferromagnetic in r²SCAN, unlike the real metal; the moments lower that metal by about 40 meV per Sc atom), hcp Hf and fcc Rh.", "Our list of phases has no other structure of this formula, so none was compared."], "caution": "Some of these results are doubtful; see the notes after them.", "structure": {"cell": {"a": 3.232, "c": 16.405}, "sites": [["Sc", "1a", 0, 0, 0], ["Hf", "2g", 0, 0, 0.1987], ["Hf", "2g", 0, 0, 0.4], ["Rh", "1d", 0.5, 0.5, 0.5], ["Rh", "2h", 0.5, 0.5, 0.1025], ["Rh", "2h", 0.5, 0.5, 0.2993]], "relaxed_in": "r²SCAN", "before_relaxation": {"source": "a calculated one from the Alexandria database", "space_group": "P4/mmm", "cell": {"a": 3.274, "c": 16.217}, "sites": [["Sc", "1a", 0, 0, 0], ["Hf", "2g", 0, 0, 0.1978], ["Hf", "2g", 0, 0, 0.3996], ["Rh", "1d", 0.5, 0.5, 0.5], ["Rh", "2h", 0.5, 0.5, 0.1023], ["Rh", "2h", 0.5, 0.5, 0.2993]]}}, "values": {"formation_energy_eV_per_atom": -0.922, "energy_above_hull_meV_per_atom": 49, "cohesive_energy_eV_per_atom": 6.59, "band_gap_eV": 0.0, "states_at_fermi_level_per_eV_per_atom": 0.83, "unenhanced_sommerfeld_coefficient_mJ_per_K2_per_mol_of_atoms": 1.96, "density_g_per_cm3": 12.34, "volume_Å3_per_atom": 17.14, "magnetic_order": "none", "formation_energy_with_spin_orbit_eV_per_atom": -0.927, "band_gap_with_spin_orbit_eV": 0.0, "states_at_fermi_level_with_spin_orbit_per_eV_per_atom": 0.83, "dimensions_of_bonding": 3, "is_polar": false, "nearest_neighbours_Å": {"Hf–Rh": 2.78, "Sc–Rh": 2.84}, "neighbours": {"Sc": "8 Rh at 2.84 Å, 4 Sc at 3.23 Å and 2 Hf at 3.26 Å", "Hf1": "8 Rh (4 at 2.78 and 4 at 2.82 Å), 5 Hf (4 at 3.23 and 1 at 3.30 Å) and 1 Sc at 3.26 Å", "Hf2": "8 Rh (4 at 2.81 and 4 at 2.82 Å) and 6 Hf (4 at 3.23, 1 at 3.28 and 1 at 3.30 Å)", "Rh1": "8 Hf at 2.81 Å and 6 Rh (4 at 3.23 and 2 at 3.29 Å)", "Rh2": "4 Hf at 2.78 Å, 4 Sc at 2.84 Å and 5 Rh at 3.23 Å", "Rh3": "8 Hf at 2.82 Å and 6 Rh (5 at 3.23 and 1 at 3.29 Å)"}, "lowest_mixture_of_other_formulas": [{"formula": "HfRh", "space_group": "Cmcm", "share_of_atoms": 0.733, "formation_energy_eV_per_atom": -0.946, "structure_is_by_analogy": true}, {"formula": "Sc3HfRh4", "space_group": "R-3m", "share_of_atoms": 0.267, "formation_energy_eV_per_atom": -1.039, "structure_is_from": "Alexandria"}], "energy_above_that_mixture_meV_per_atom": 49}, "notes_on_the_results": {"notes": ["In a separate calculation of its elastic constants at 0 K, a strain lowered the structure's energy, so it came out mechanically unstable. These values are for it undistorted.", "No lower state came from starting with parallel or opposed spins."]}, "run_times": {"relaxation_and_ground_state": ["The learned potential PET-MAD, first guess at the structure, which DFT may not use (10 atoms): 22 s on 4 vCPUs (AMD EPYC).", "r²SCAN single point, 16 runs (10 atoms): from 19 s (256 k-points, light settings) to 41 s (256 k-points, spin-polarised, light settings) on 4 vCPUs (AMD EPYC), summing to 8.1 min.", "r²SCAN single point, 4 runs (20 atoms, 128 k-points, spin-polarised, light settings): 18 to 32 s each on 16 vCPUs (AMD EPYC), summing to 95 s.", "r²SCAN relaxation, 2 runs (10 atoms): 13 s (256 k-points, 6 steps) and 15 s (484 k-points, 4 steps) on 16 vCPUs (AMD EPYC).", "r²SCAN single point with band energies (10 atoms, 288 k-points, bands at 145 k-points): 12 s on 16 vCPUs (AMD EPYC).", "r²SCAN single point with density of states (10 atoms, 100 k-points, 800-point k-mesh for the density of states): 30 s on 4 vCPUs (AMD EPYC).", "r²SCAN+SOC single point with density of states (10 atoms, 100 k-points, 800-point k-mesh for the density of states): 23 s on 16 vCPUs (AMD EPYC).", "Together these used 78 vCPU-minutes."]}}